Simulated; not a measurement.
{"formula": "Ga3Ge", "space_group": "P6_3/mmc", "property": "Bader charges", "method": {"name": "r²SCAN, with Bader's analysis of the density", "program": "our DFT code", "known_error": "In our tests on over 100 crystals, our DFT code's and VASP's mean charges of an element differed by 0.01 e in the median, and by about 0.3 e at most, in perchlorates, where our DFT code's match a calculation with all the electrons."}, "notes": ["A Bader charge is not an oxidation state: in a salt it's usually smaller, and in an alloy it also counts how the atoms share the space.", "Our own script averages the atoms' charges, and gives any maximum of the density on a bond between two like atoms of a non-metal or metalloid to those atoms.", "Electrons between the atoms, as in an electride, count as an atom's unless the density has a maximum there."], "caution": "The crystal's structure or ground state is in some doubt; see the notes after the results.", "structure": {"cell": {"a": 5.846, "c": 4.908}, "sites": [["Ga", "6h", 0.8332, 0.6664, 0.25], ["Ge", "2c", "1/3", "2/3", 0.25]], "relaxed_in": "r²SCAN", "starting_structure": "a calculated one from the Alexandria database"}, "values": {"mean_charges_e": {"Ga": 0.08, "Ge": -0.24}, "mean_basin_volumes_Å3": {"Ga": 17.5, "Ge": 20.1}}, "ground_state": {"method": "r²SCAN", "program": "our DFT code", "energy_above_hull_meV_per_atom": 261, "magnetic_order": "none"}, "notes_on_the_results": {"notes": ["The remaining notes are on the crystal's structure and ground state.", "Another structure of this formula, one from the Materials Project in space group Pm-3m, lies 13 meV per atom below the crystal."]}, "run_times": {"this_property": ["Our DFT code, r²SCAN single point with Bader charges (8 atoms, 810 k-points): 27 s on 4 vCPUs (Intel Xeon)."]}}